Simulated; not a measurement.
{"formula": "Rb2CuCrS4", "space_group": "Fddd", "property": "plasma frequency and Fermi velocity", "method": {"name": "r²SCAN+rVV10", "program": "The DFT code and BoltzTraP2 26.3.1", "known_error": "In our tests on 28 metals, its plasma frequencies missed the measured ones by 13% in the median and were mostly too high, most of all in the magnets Fe and FeSn, at 1.7 and 2.6 times the measured."}, "notes": ["BoltzTraP2 interpolated the bands from 313 irreducible k-points. The sums over the Fermi surface are at 300 K, without spin–orbit coupling. The plasma frequency is Drude's, unscreened. All electrons are taken to have one mean free path λ, which isn't calculated. Correlations that make electrons heavier are left out.", "These are the figures of the magnetic order that is given, and can change much with that order.", "The remaining notes are on the crystal's structure and ground state.", "Without a U, r²SCAN+rVV10 can turn an insulating sulfide or selenide with moments into a metal, as r²SCAN did GaV₄S₈ in our tests, though most such metals had no gap in HSE06 either.", "r²SCAN+rVV10 can give a metal moments that are too large, or that the real one lacks, and can choose the wrong order."], "caution": "The crystal's structure or ground state is in some doubt; see the notes after the results.", "structure": {"origin_choice": 2, "cell": {"a": 5.429, "b": 13.077, "c": 23.046}, "sites": [["Rb", "16g", 0.125, 0.125, 0.4463], ["Cu", "8a", 0.125, 0.125, 0.125], ["Cr", "8b", 0.125, 0.125, 0.625], ["S", "32h", 0.1064, 0.2803, 0.928]], "relaxed_in": "r²SCAN+rVV10", "starting_structure": "a calculated one, made by putting other elements into a structure from the Materials Project or the Crystallography Open Database and relaxing it with the learned potential PET-OMat"}, "values": {"plasma_frequency_eV": 0.99, "rms_fermi_velocity_1e5_m_per_s": 1.35, "resistivity_times_mean_free_path_1e-16_ohm_m2": 78.7, "lowest_plasma_frequency_eV": 0.31, "highest_plasma_frequency_eV": 1.5, "resistivity_times_mean_free_path_along_best_axis_1e-16_ohm_m2": 38.1, "resistivity_times_mean_free_path_along_worst_axis_1e-16_ohm_m2": 418, "spin_polarisation_of_current_percent": 100}, "ground_state": {"method": "r²SCAN+rVV10", "program": "dft", "energy_above_hull_meV_per_atom": 19, "magnetic_order": "ferromagnetic", "kind_of_order_is_decided_in_this_method": false}, "notes_on_the_results": {"notes": ["The plasma frequency is 1.50 eV along a, 0.78 along b and 0.31 along c, with a root mean square of 0.99.", "The resistivity times λ is 38.1 × 10⁻¹⁶ Ω m² along a, 106 along b and 418 along c, with a harmonic mean of 78.7.", "The mean plasma frequency is 0.99 eV for the majority spin and 0.00 eV for the minority spin, which add in squares. In these sums the two spins have 0.53 and 0.00 states per eV and atom. With one relaxation time, the current's spin polarisation is 100%, in favour of the majority spin.", "The remaining notes are on the crystal's structure and ground state.", "The magnetic order is undecided, since the lowest states are too close to rank with confidence."]}, "run_times": {"this_property": ["r²SCAN+rVV10 single point with band energies, 5 runs (16 atoms, 320 k-points, spin-polarised): from 56 s (bands at 112 k-points) to 4.4 min (bands at 320 k-points) on 16 vCPUs, summing to 9.7 min.", "BoltzTraP2, band interpolation and Boltzmann transport, 3 runs (16 atoms, 8 bands): from 3 s (48 irreducible k-points) to 5 s (313 irreducible k-points) on 4 vCPUs (AMD EPYC), summing to 11 s.", "Together these used 2.6 vCPU-hours."]}}